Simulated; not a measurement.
{"formula": "ScAuSn", "space_group": "F-43m", "property": "point defect", "of": {"defect": "N on Sn's site"}, "method": {"name": "r²SCAN supercell at one k-point, searched from several starting structures in PBEsol, corrected for its size, and set against HSE06's band edges", "program": "VASP 6.6.1, with our DFT code for the band edges and the permittivity, and pydefect 0.10.1 for the correction", "known_error": "Twenty donors' levels were 0.15 eV from measured ones on average, but the seven deeper than 0.1 eV were 0.4 off and the worst 1.4; formation energies were 0.5 eV off for Schottky and Frenkel pairs, nearly all in halides, and a like calculation of neutral oxygen vacancies was 0.8 eV off."}, "notes": ["Charges from +1 to −1 were calculated, in a supercell of 48 atoms whose images lie 11.2 Å apart. There, at one mean-value k-point, away from Γ, VASP relaxed eleven defect structures with PBEsol, and then, with r²SCAN, the best at each charge that the defect held. A relaxation stops, often at its first step in the second functional, once it is predicted to gain under 4 meV more in the first or 8 meV in the second, and that gain is counted. One that runs out of steps may have up to 50 meV left. The size correction (after Kumagai and Oba) uses a static permittivity of 19.9.", "N₂ is taken as no richer than at 1000 K and 1 bar, and all else is at 0 K.", "Only the nearest neighbours are listed, so longer bonds may be left out.", "The remaining notes are on the crystal's structure and ground state.", "In an intermetallic compound, boride, carbide or silicide of a transition metal, the gap in r²SCAN can be too wide as well as too narrow.", "With spin–orbit coupling a gap in r²SCAN is usually too narrow, so it needn't be nearer the real one than the gap without."], "caution": "Some of these results are doubtful; see the notes after them.", "values": {"host_band_gap_eV": 0.31, "stable_charges": [0, -1], "transition_levels": [{"charges": "0/-1", "above_valence_band_eV": 0.03, "below_conduction_band_eV": 0.28, "kind": "shallow acceptor"}], "formation_energy_with_fermi_level_at_valence_band_top_eV": {"0": 5.1, "-1": 5.13}, "formation_energy_with_fermi_level_in_mid_gap_eV": 4.97, "growth_for_these_energies": {"favours_the_defect": "most", "chemical_potentials_from_elements_at_0_K_eV": {"N": -2.06, "Sn": -0.1}, "in_equilibrium_with": ["solid ScAu₂ from the Materials Project", "solid AuSn from the Materials Project", "solid ScN from the Materials Project"]}}, "structure": {"cell": {"a": 6.464}, "sites": [["Sc", "4a", 0, 0, 0], ["Au", "4c", 0.25, 0.25, 0.25], ["Sn", "4b", 0.5, 0.5, 0.5]], "relaxed_in": "r²SCAN", "starting_structure": "a measured one from the Crystallography Open Database"}, "ground_state": {"method": "r²SCAN", "program": "our DFT code", "energy_above_hull_meV_per_atom": 0, "magnetic_order": "none"}, "notes_on_the_results": {"notes": ["Aligned by the mean electrostatic potential, HSE06's valence-band top lies 0.01 eV below r²SCAN's, and its conduction-band bottom 0.07 eV above r²SCAN's, whose gap is 0.23 eV with the supercell's settings. These values leave out spin–orbit coupling, which narrows the ground state's gap by 0.14 eV. Unless it is said below, a deep level stays put while those edges move, so its depth changes by that edge's shift.", "The level (0/−1) is shallow: no deeper state of its hole was found by a search that began in PBEsol, and a hydrogen-like model with a calculated band mass of 0.82 free-electron masses binds it by roughly 0.028 eV.", "At a charge of −1, it has 3 Sc at 2.03 Å and 1 Au at 2.87 Å, where Sn had 4 Au at 2.80 Å and 6 Sc at 3.23 Å (of which 3 Sc are now 4.29 to 4.41 Å away and 3 Au are now 3.08 to 4.34 Å away), and lies 1.6 Å off the site, and 3 Sc atoms have moved 0.6 to 0.7 Å towards the defect's site.", "With the Fermi level at the valence-band top, the formation energy is 7.02 eV at a charge of +1. By these runs that charge is never stable, and in a larger cell the defect may not keep it."]}, "run_times": {"this_property": ["Our DFT code, r²SCAN single point (3 atoms, 5×5×5 k-mesh): 7 s on 4 vCPUs (AMD EPYC).", "Our DFT code, HSE06 single point with band energies (3 atoms, 6×6×6 k-mesh, bands at 1 k-point): 11 s on 16 vCPUs (AMD EPYC).", "Our DFT code, r²SCAN single point with band energies (3 atoms, 7×7×7 k-mesh, bands at 4 k-points): 8 s on 4 vCPUs (AMD EPYC).", "Our DFT code, r²SCAN DFPT Γ-point phonons, permittivity and Born charges with their ground state (3 atoms, 7×7×7 k-mesh, further k-points of its own for the field's response): 19 s on 4 vCPUs (AMD EPYC).", "pydefect, finite-size charge corrections, 10 runs: 2 to 3 s each on 4 vCPUs (AMD EPYC), summing to 23 s.", "Its runs, timed or not, include those on the perfect crystal, and any on an element, but not those behind its hull of competing phases."]}}